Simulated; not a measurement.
{"formula": "Ba3AgIn2", "space_group": "Cmmm", "property": "Bader charges", "method": {"name": "r²SCAN, with Bader's analysis of the density", "program": "our DFT code", "known_error": "In our tests on over 100 crystals, our DFT code's and VASP's mean charges of an element differed by 0.01 e in the median, and by about 0.3 e at most, in perchlorates, where our DFT code's match a calculation with all the electrons."}, "notes": ["A Bader charge is not an oxidation state: in a salt it's usually smaller, and in an alloy it also counts how the atoms share the space.", "Our own script averages the atoms' charges, and gives any maximum of the density on a bond between two like atoms of a non-metal or metalloid to those atoms.", "Electrons between the atoms, as in an electride, count as an atom's unless the density has a maximum there."], "values": {"mean_charges_e": {"Ba": 1.11, "Ag": -1.16, "In": -1.09}, "mean_basin_volumes_Å3": {"Ba": 30.9, "Ag": 39.3, "In": 44.1}}, "structure": {"cell": {"a": 5.83, "b": 17.867, "c": 4.229}, "sites": [["Ba", "2a", 0, 0, 0], ["Ba", "4i", 0, 0.345, 0], ["Ag", "2c", 0.5, 0, 0.5], ["In", "4j", 0, 0.183, 0.5]], "relaxed_in": "r²SCAN", "starting_structure": "a calculated one from the Alexandria database"}, "ground_state": {"method": "r²SCAN", "program": "our DFT code", "energy_above_hull_meV_per_atom": 37, "magnetic_order": "none"}, "run_times": {"this_property": ["Our DFT code, r²SCAN single point with Bader charges (6 atoms, 384 k-points): 15 s on 4 vCPUs (AMD EPYC)."]}}